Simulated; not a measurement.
{"material": "amorphous Ge₂₃Te₄₀Se₃₇", "nominal_atomic_percent": {"Ge": 23.0, "Se": 37.0, "Te": 40.0}, "how_its_cells_were_made": "A learned potential (a NEP) cooled 6 melts of about 100 atoms (starting temperature 1200 K) at 0.7 K/ps, under 0.3 GPa, and another, PET-MAD, annealed them. VASP, in r²SCAN+rVV10 without spin, then relaxed each glass's atoms and volume at 0 K. The melts were cooled under a load, which was chosen to bring six trial glasses near their measured densities. So fast a quench leaves more disorder than a real glass has, and the composition may really crystallise or unmix.", "cell": "Number 1 of 6. One cell's values scatter about the glass's.", "atoms_in_the_cell": {"Ge": 23, "Se": 37, "Te": 40}, "structure": {"method": "A learned potential's quench, last relaxed in r²SCAN+rVV10 by our DFT code.", "cubic_cell_side_angstrom": 14.844, "positions_angstrom": {"Ge": [[3.51, 2.53, 0.79], [13.57, 6.39, 2.64], [5.16, 10.7, 12.34], [5.15, 5.91, 6.41], [11.63, 9.51, 2.6], [13.13, 7.68, 11.83], [10.38, 9.89, 12.16], [3.33, 0.82, 4.21], [11.43, 12.25, 10.63], [12.82, 13.91, 7.82], [0.23, 11.94, 5.98], [13.87, 14.81, 11.07], [6.98, 10.81, 5.25], [8.04, 6.16, 7.39], [0.54, 9.48, 2.82], [3.21, 10.71, 0.26], [3.12, 3.7, 12.66], [5.37, 13.41, 9.09], [9.49, 9.15, 5.78], [3.92, 12.53, 5.97], [14.18, 4.33, 11.77], [2.3, 3.61, 6.25], [12.7, 4.19, 4.45]], "Se": [[2.36, 4.47, 14.82], [0.32, 4.28, 7.38], [14.51, 6.24, 13.16], [1.99, 1.61, 2.39], [7.17, 5.02, 5.49], [4.69, 10.31, 5.56], [6.12, 7.46, 7.94], [13.51, 4.08, 2.16], [2.23, 1.24, 6.25], [13.59, 10.71, 1.85], [11.52, 10.05, 4.9], [7.38, 12.74, 3.89], [10.82, 13.99, 9.14], [2.78, 10.23, 2.53], [4.71, 11.17, 9.07], [13.01, 4.92, 9.76], [0.7, 7.35, 1.79], [1.42, 3.43, 10.98], [7.76, 8.81, 4.2], [5.7, 13.93, 6.75], [10.03, 12.23, 12.55], [2.07, 12.49, 7.44], [10.32, 4.44, 4.29], [12.31, 9.27, 13.4], [12.83, 2.94, 13.16], [3.24, 13.33, 3.83], [10.13, 7.23, 7.01], [3.95, 4.38, 7.79], [14.59, 0.34, 8.78], [13.4, 11.62, 7.63], [8.45, 10.84, 7.13], [11.02, 10.05, 9.84], [13.68, 12.44, 11.3], [13.48, 6.38, 5.0], [11.55, 7.3, 1.78], [5.01, 9.34, 14.32], [7.49, 13.36, 10.22]], "Te": [[6.08, 13.05, 13.02], [9.58, 5.37, 14.21], [8.23, 6.33, 1.67], [0.67, 9.42, 5.4], [10.32, 2.06, 0.43], [3.24, 7.48, 11.86], [11.14, 6.25, 10.9], [14.61, 8.9, 10.0], [4.56, 13.05, 0.57], [5.73, 1.79, 4.43], [6.83, 9.73, 10.62], [0.73, 0.27, 13.0], [6.93, 11.63, 1.68], [3.8, 0.35, 10.12], [11.09, 13.16, 1.84], [10.46, 3.15, 7.93], [4.18, 1.38, 13.43], [1.76, 7.15, 9.49], [5.86, 2.17, 9.53], [8.41, 4.43, 9.31], [5.99, 2.81, 1.87], [8.41, 8.27, 12.45], [2.6, 4.63, 3.88], [5.69, 5.65, 1.29], [8.01, 3.23, 13.59], [13.61, 13.91, 14.54], [14.43, 13.78, 4.29], [7.8, 0.99, 11.12], [2.83, 11.13, 11.21], [8.88, 14.54, 0.8], [12.73, 0.85, 1.67], [11.96, 14.59, 5.44], [9.53, 2.15, 3.68], [1.19, 10.65, 13.62], [13.58, 2.55, 6.3], [3.44, 7.04, 4.87], [9.14, 1.24, 6.5], [4.87, 5.35, 11.62], [11.73, 1.41, 11.45], [9.81, 10.59, 1.1]]}}, "density": {"method": "The volume that VASP's r²SCAN+rVV10 gave after the learned potential's quench.", "known_error": "It was about 4% under the measured density in 32 chalcogenide glasses and films.", "g_per_cm3": 4.92}, "thermal_conductivity": {"method": "Calculated by the harmonic theory of Allen and Feldman, in r²SCAN+rVV10 without spin, by our plane-wave PAW DFT code. That relaxed the cell's atoms again at its volume, to 0.003 eV/Å, and found its force constants by perturbation theory, at 300 eV and Γ. They were interpolated to 4×4×4 wavevectors, with the long-ranged forces of the Born charges. A mode's diffusivity sums its couplings to the others by the heat flux, and we gave that sum's delta function a Gaussian's standard deviation of 0.33 meV, which is four spacings of the lower half of the modes. The modes have Bose–Einstein statistics, and the structure is frozen at every temperature. Anharmonicity, the long free paths of sound waves, any electrons' heat and a film's interfaces are left out.", "known_error": "It usually reads low, and it failed its check on changes. For about 35 chalcogenide glasses and films at room temperature, it gave a median of about 0.75 of the measured value, and 0.6 to 1.15 for eight in ten. Most bulk selenides read about 0.7, as did Ge₂Sb₂Te₅, the best-measured film, while one laboratory's films and two Te-rich glasses mostly read high. It followed the changes among bulk Ge–Ga–Se glasses, but among like tellurides it did worse than assuming none. Other temperatures are unchecked, and many such glasses soften or crystallise below 600 K.", "at_300_k_w_per_m_k": 0.127, "along_x_y_and_z_at_300_k_w_per_m_k": [0.122, 0.145, 0.114], "by_temperature_w_per_m_k": {"100 K": 0.117, "150 K": 0.123, "200 K": 0.125, "250 K": 0.126, "300 K": 0.127, "400 K": 0.128, "500 K": 0.128, "600 K": 0.128}}, "dielectric_response": {"method": "Perturbation theory in r²SCAN+rVV10 by our DFT code, on one shifted k-point, with the ions' part from the harmonic modes at Γ. One soft mode can dominate that part in a cell.", "known_error": "These weren't checked against measurements, and defect levels in a quenched cell's gap can inflate them. In 99 chalcogenide cells the electronic constant was a median 6% above that of a method in VASP, and the static one 9%. In this cell, the program warned that the k-points may be too few for this response.", "electronic_dielectric_constant": 9.9, "static_dielectric_constant": 14.7, "mean_born_charges_e": {"Ge": 2.51, "Se": -1.5, "Te": -0.05}}, "run_times": ["r²SCAN+rVV10 relaxation, perturbation theory with a field and Allen–Feldman sums in our DFT code (100 atoms): 2,705 s on 16 vCPUs (AMD EPYC)."]}